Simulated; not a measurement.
{"formula": "CsNaHgSe2", "space_group": "Cmme", "property": "band gap", "method": {"name": "HSE06, without phonons or spin–orbit coupling, but for the values that name the coupling", "program": "dft", "known_error": "In our tests on 150 semiconductors to which it gave 1 to 4 eV, HSE06 missed the measured gap by 0.3 eV on average, and was up to about 1 eV too narrow in ionic ones."}, "notes": ["The change that spin–orbit coupling makes to the gap is from HSE06 made self-consistent with it.", "Coordinates of k are in the reciprocal axes of the conventional cell."], "values": {"band_gap_eV": 2.86, "gap_type": "indirect", "valence_top_at": "zone-boundary point k = (0, 0, 0.5)", "conduction_bottom_at": "Γ", "least_direct_gap_eV": 2.98, "least_direct_gap_at": "Γ", "band_gap_with_spin_orbit_eV": 2.82, "least_direct_gap_with_spin_orbit_eV": 2.93}, "structure": {"cell": {"a": 6.649, "b": 15.11, "c": 6.452}, "sites": [["Cs", "4g", 0, 0.25, 0.2643], ["Na", "4a", 0.25, 0, 0], ["Hg", "4d", 0, 0, 0.5], ["Se", "8m", 0, 0.1183, 0.7595]], "relaxed_in": "r²SCAN+rVV10", "starting_structure": "a calculated one from the Alexandria database"}, "ground_state": {"method": "r²SCAN+rVV10", "program": "dft", "energy_above_hull_meV_per_atom": 0, "band_gap_eV": 2.3, "band_gap_with_spin_orbit_eV": 2.26, "magnetic_order": "none"}, "run_times": {"this_property": ["HSE06 single point with band energies, 2 runs (10 atoms): 11 s (3×3×3 k-mesh, bands at 2 k-points) and 22 s (36 k-points, bands at 6 k-points) on 16 vCPUs (AMD EPYC).", "HSE06+SOC single point with band energies (10 atoms, 3×3×3 k-mesh, bands at 2 k-points): 2.1 min on 32 vCPUs (Intel Xeon).", "Together these used 75 vCPU-minutes."]}}